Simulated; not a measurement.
{"formula": "CrPu(BO3)2", "space_group": "R-3", "property": "refractive index and optical absorption", "method": {"name": "r²SCAN+U by independent particles, moved to HSE06's gap, without excitons, local fields, phonons or spin–orbit coupling", "program": "dft", "known_error": "In our test on PbTe, whose gap spin–orbit coupling nearly closes, this method falsely made it a solar cell of 28% efficiency."}, "notes": ["Spin–orbit coupling, which is left out, splits a partly filled f shell, and may change the gap and this spectrum markedly.", "The onsets share the error of HSE06's gap. We have no test on such magnets, and in our tests on four magnetic dioxides of actinides HSE06 missed the measured gap by 0.3 eV on average.", "Coordinates of k are in the reciprocal axes of the conventional cell.", "The remaining notes are on the crystal's structure and ground state.", "A partly filled 5f shell has several states in r²SCAN, and a calculation can end in one that is up to 0.1 eV per atom above the lowest, with another gap and another ranking of the magnetic orders.", "r²SCAN puts the filled 5f levels of plutonium too high and the empty ones too low, so the real gap may be much wider than r²SCAN's, as it was by 1.5 to 2 eV in our tests of three dioxides.", "With spin–orbit coupling a gap in r²SCAN+U is usually too narrow, so it needn't be nearer the real one than the gap without.", "r²SCAN+U can choose the wrong magnetic order, or give one to a crystal that really has none."], "caution": "Some of these results are doubtful; see the notes after them.", "values": {"refractive_index_at_long_wavelengths": 1.9, "electronic_permittivity": 3.61, "refractive_index_at_589_nm": 1.94, "refractive_index_at_589_nm_by_polarisation": {"across c": 1.95, "along c": 1.9}, "birefringence_at_long_wavelengths": 0.047, "birefringence_at_589_nm": 0.048, "abbe_number": 29, "onset_of_direct_absorption_at_1_per_μm_eV": 3.18, "onset_above_band_gap_eV": 0.03, "onset_of_direct_absorption_at_10_per_μm_eV": 4.77, "direct_absorption_at_589_nm_per_μm": 0, "efficiency_of_an_ideal_solar_cell_0.5_μm_thick_by_direct_absorption_percent": 2.2}, "structure": {"cell": {"a": 4.799, "c": 16.199}, "sites": [["Cr", "3a", 0, 0, 0], ["Pu", "3b", 0, 0, 0.5], ["B", "6c", 0, 0, 0.2639], ["O", "18f", 0.0301, 0.4008, 0.4064]], "relaxed_in": "r²SCAN+U (U = 1 eV on Cr)", "starting_structure": "a calculated one from the Alexandria database"}, "ground_state": {"method": "r²SCAN+U", "program": "dft", "energy_above_hull_meV_per_atom": 10, "magnetic_order": "ferromagnetic"}, "notes_on_the_results": {"notes": ["Spin–orbit coupling takes much of r²SCAN+U's gap, so this spectrum, which lacks it, may be far from the real one.", "Every transition is moved up by 2.25 eV, which makes the least direct gap 3.18 eV, as in HSE06. The band gap in HSE06 is 3.15 eV, and without phonons nothing is absorbed between the two.", "The transition across r²SCAN+U's least direct gap, at a point near k = (0.24, 0.09, 1.24), is forbidden or nearly so: its Kane energy 2|p|²/m is under 0.01 eV. No transition at that point up to 3.0 eV higher has a mean Kane energy of 1 eV.", "Some polarisation reaches 1 per μm at 3.18 eV, and at 3.47 eV all of them do, a spread of 0.29 eV. By axis, it is first reached at 3.18 eV across c and 3.47 eV along c. In between, the strongest absorption falls back to 0.16 per μm, at 3.38 eV.", "Up to 10 eV, the mean ε₂, smoothed by 0.1 eV, has 5 peaks, of which the lowest in energy and the most prominent are 0.67 at 4.0 eV, 0.82 at 5.0 eV, 1.4 at 6.3 eV and 4.2 at 8.9 eV.", "Sunlight (AM1.5G) offers 1.2 mA/cm² above the band gap of 3.15 eV, of which a film 500 nm thick on a mirror, with no reflection at its front, absorbs 0.8. With only the radiative loss of a perfect absorber with that gap, a film's efficiency would be 2.2%. That is as uncertain as the absorption near the edge.", "The shift exceeds the gap that it corrects, so the strength of the absorption near the edge is uncertain. Where that absorption is strong, the index is uncertain too, even at long wavelengths. In a magnet one shift for all transitions is crude, and those within an ion's own shell, which colour many such crystals, are missing. With Pu, spin–orbit coupling could lower the edge by anything from almost nothing to about 1.2 eV, and no value from this spectrum is corrected for that. If p, d or f levels of Pu form a band edge, spin–orbit coupling mixes them, which can brighten a weak or forbidden transition, though not one that parity forbids, and can shrink the spread between polarisations. r²SCAN+U misplaces the f levels of Pu, so the transitions from or to them are unreliable.", "The remaining notes are on the crystal's structure and ground state.", "The ground state's moments on plutonium are the spins alone, without the orbital moments that spin–orbit coupling brings. The real moments on plutonium, and their order, may be quite different, or they may vanish."]}, "run_times": {"this_property": ["HSE06 single point with band energies, 2 runs (10 atoms, 81 k-points, bands at 6 k-points, spin-polarised): 2.5 to 9.6 min each on 16 vCPUs (Intel Xeon).", "PBEsol+U single point, 2 runs (10 atoms, 25 k-points, spin-polarised): 5 to 9 s each on 4 vCPUs (Intel Xeon).", "PBEsol+U search for the lowest filling of the orbitals (10 atoms, 25 k-points, spin-polarised, light settings): 1.8 min on 4 vCPUs (Intel Xeon).", "r²SCAN+U single point with independent-particle optics, 2 runs (10 atoms, 8×8×8 k-mesh, spin-polarised): 19 s (1 k-point for the optics, 30 empty bands) and 10 min (44 empty bands, k·p interpolation between the k-points) on 16 vCPUs (Intel Xeon).", "Together these used 6.2 vCPU-hours."]}}